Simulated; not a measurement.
{"subject": "GaSb with In on 3.12% of the Ga sites (5.5×10²⁰ cm⁻³)", "series": ["Dopants on 3.12% of the Ga sites of GaSb (5.5×10²⁰ cm⁻³)", "In on Ga in GaSb"], "host": {"name": "GaSb", "space_group": "F-43m", "conventional_vectors_ang": {"a": [0.0, 0.0, -6.105], "b": [0.0, 6.105, 0.0], "c": [6.105, 0.0, 0.0]}, "about": "Its lattice was relaxed beforehand in our DFT code, with r²SCAN+rVV10.", "conduction_edge_at": "Γ", "valence_edge_at": "Γ"}, "cell": {"about": "One neutral dopant in a periodic cell with the undoped lattice, so the dopants form an ordered array, all of them substitutional, with no pairs, clusters or compensating defects. It doesn't show whether so much can be dissolved, or how much of it would be active in a real sample. In particular, one neutral dopant can't form a negative DX centre by taking another's electron.", "formula": "Ga31Sb32In", "nearest_dopants_apart_ang": 12.2, "vectors_ang": [[12.209, 0.0, 0.0], [0.0, 12.209, 0.0], [0.0, 0.0, 12.209]]}, "structure": {"method": "r²SCAN in VASP 6.6.1 (our patched build), on a k-mesh of 3×3×3, through Γ, with our own optimiser. PBEsol first relaxed 6 starts with no symmetry in a cell of 64 atoms: the dopant on its site, with its neighbours moved out or in, with a bond broken in either of two ways, and shaken. r²SCAN then relaxed the lowest few there, each with the symmetry that it nearly had, and the best once more with no symmetry and a bond stretched. A form with less symmetry is taken only if it's lower by about 0.03 eV. In r²SCAN, a dopant whose valence differs from the replaced atom's began with a moment, and unless one is given lost it, or was lower without it. A hybrid's own relaxation, which wasn't run, might trap a carrier that this leaves free.", "site": "Ga site, beside 4 Sb", "point_group": "-43m", "keeps_the_site's_symmetry": true, "dopant's_move_ang": 0.0, "bonds_ang": ["Sb 2.770", "Sb 2.770", "Sb 2.770", "Sb 2.770"], "the_replaced_atom's_bonds_ang": ["Sb 2.643", "Sb 2.643", "Sb 2.643", "Sb 2.643"], "atoms_near_the_dopant_ang": ["In 0.000 0.000 0.000", "Sb 1.599 -1.599 -1.599", "Sb 1.599 1.599 1.599", "Sb -1.599 -1.599 1.599", "Sb -1.599 1.599 -1.599"]}, "lattice_strain": {"method": "r²SCAN in VASP 6.6.1 (our patched build): the doped cell's stress, less the undoped cell's and corrected for the plane waves' cutoff and the forces left on its atoms, over the host's stiffness. This is the strain that would free the cell, to first order, averaged over the dopant's orientations. It includes the free carriers' own effect. The bands below are at the undoped lattice, and the gap's further change is the undoped host's under this strain, in r²SCAN.", "known_error": "Against measured lattices, for 17 dopants in Si, Ge, diamond, GaAs, GaSb and two oxides, the median error in the strain over the dopants' density was 0.25 Å³, or 9%, with every sign right, which passed our check. In those oxides, Nb's in SrTiO₃ was 1% too large, and Sn's in In₂O₃ 37% too small. It has no layered host.", "mean_linear_strain_percent": 0.215, "linear_strain_over_the_dopants'_density_ang3": 3.91, "gap's_further_change_eV": -0.049}, "bands": {"method": "Each method is a self-consistent run in VASP 6.6.1 (our patched build) on the structure above, with a Gaussian smearing of 0.08 eV and no spin–orbit coupling. Our own script unfolds its orbitals by projecting them on the host's Bloch states. A doped cell's band edge is where most of the weight of the host's edge state has gone, so the dopant's own states may lie in the gap beyond it. Where the dopant splits degenerate states, an edge or valley is the mean of those that fold onto one k-point of the cell. Changes are from the same cell with no dopant, and an edge's own shift is against the mean potential at the cores of the host's atoms beyond the dopant's neighbours. A share on an atom is that of the weight within all the atoms' spheres. Carriers count as free where over half of their orbital (or 35%, if that gives a whole number of them) lies on the host's few states nearest the edge, or nearly all on its nearest dozen, and the edge itself holds some. Two filled orbitals that share one such state evenly count as one. The plane waves reach 430 eV, with the PAW files Ga_d_GW, In_d_GW and Sb_GW. The array folds host states near the conduction edge onto each other, and the dopant's self-consistent potential mixes them. The scattering potential is the root-mean-square matrix element between those that first become nearly level, about 0.14 eV from the edge and 0.89 Å⁻¹ apart, times the cell's volume. Where a second band is nearly level at the same wavevector, the mean includes the element with it too, which may be zero by symmetry. In the Born approximation the rate of scattering between them goes as its square. It isn't a mobility, and says nothing of scattering between other states. It's left out where the dopant mixes them strongly with further levels.", "known_error": "For 11 isovalent dopants in tetrahedral hosts and In₂O₃, HSE06's change of gap, with the lattice free, always had the measured sign, and a median error of 0.02 eV, or 18% (15 to 34% in the meta-GGAs). It missed our check on the differences between one host's dopants. In our tests on F in ZnO and Al in Si, a cutoff of 620 eV with finer grids moved the meta-GGAs' change of gap, Fermi level and mass by at most 1%. For Al in 54 atoms of Si, a finer k-mesh moved HSE06's by 3%, 1% and under 1%. The array's shape matters. For 147 dopants in two shapes of cell, scaled to one concentration, r²SCAN's change of gap differed by a median of 0.012 eV (28% of it), and for one in ten by over 0.04 eV, or more than its own size. ", "r²SCAN, a meta-GGA": {"k_mesh": "5×5×5, through Γ", "spin": "It was run without spin.", "outcome": "It gives no free carriers.", "gap_change_eV": 0.017, "conduction_edge": {"shift_eV": 0.028, "weight_kept_percent": 98, "on_the_dopant_percent": 0.6}, "valence_edge": {"shift_eV": 0.011, "weight_kept_percent": 99, "on_the_dopant_percent": 0.9}, "gap_between_the_cell's_filled_and_empty_bands_at_the_k_points_run_eV": 0.508, "next_valleys": [{"band": "conduction", "at": "L", "from_the_edge_when_undoped_eV": 0.194, "change_eV": -0.01}, {"band": "conduction", "at": "0.81 of the way from Γ to X", "from_the_edge_when_undoped_eV": 0.557, "change_eV": -0.018}], "conduction_band_at_the_level_that_one_electron_for_each_dopant_would_reach": {"slope_over_the_undoped_band's": 1.0, "at_each_pair_of_k_points": [1.0, 1.0, 1.0, 1.0], "with_only_the_seven_nearest_put_down_to_the_array": 0.99, "with_the_array's_own_slowing": 0.99, "weight_kept_percent": 98, "on_the_dopant_percent": 1.0, "mostly_in_its_shell": "s", "on_the_replaced_atom_when_undoped_percent": 1.5}, "scattering_potential_for_electrons_eV_ang3": 51.0}, "TASK, a meta-GGA made for band gaps": {"k_mesh": "5×5×5, through Γ", "spin": "It was run without spin.", "outcome": "It gives no free carriers.", "gap_change_eV": 0.018, "conduction_edge": {"shift_eV": 0.034, "weight_kept_percent": 99, "on_the_dopant_percent": 0.4}, "valence_edge": {"shift_eV": 0.015, "weight_kept_percent": 99, "on_the_dopant_percent": 0.9}, "gap_between_the_cell's_filled_and_empty_bands_at_the_k_points_run_eV": 0.894, "next_valleys": [{"band": "conduction", "at": "L", "from_the_edge_when_undoped_eV": 0.225, "change_eV": -0.013}, {"band": "conduction", "at": "0.81 of the way from Γ to X", "from_the_edge_when_undoped_eV": 0.684, "change_eV": -0.024}], "conduction_band_at_the_level_that_one_electron_for_each_dopant_would_reach": {"slope_over_the_undoped_band's": 1.0, "at_each_pair_of_k_points": [1.0, 1.0, 1.0, 1.0], "with_only_the_seven_nearest_put_down_to_the_array": 1.0, "with_the_array's_own_slowing": 0.99, "weight_kept_percent": 98, "on_the_dopant_percent": 0.7, "mostly_in_its_shell": "s", "on_the_replaced_atom_when_undoped_percent": 1.5}, "scattering_potential_for_electrons_eV_ang3": 56.0}, "LAK, a meta-GGA made for gaps and bonding": {"k_mesh": "5×5×5, through Γ", "spin": "It was run without spin.", "outcome": "It gives no free carriers.", "gap_change_eV": 0.014, "conduction_edge": {"shift_eV": 0.026, "weight_kept_percent": 98, "on_the_dopant_percent": 0.5, "split_between": [{"shift_eV": 0.007, "weight_percent": 88}, {"shift_eV": 0.212, "weight_percent": 9}]}, "valence_edge": {"shift_eV": 0.012, "weight_kept_percent": 99, "on_the_dopant_percent": 1.0}, "next_valleys": [{"band": "conduction", "at": "L", "from_the_edge_when_undoped_eV": 0.126, "change_eV": -0.008}, {"band": "conduction", "at": "0.81 of the way from Γ to X", "from_the_edge_when_undoped_eV": 0.455, "change_eV": -0.016}], "conduction_band_at_the_level_that_one_electron_for_each_dopant_would_reach": {"slope_over_the_undoped_band's": 1.0, "at_each_pair_of_k_points": [1.0, 1.0, 1.0, 1.0], "with_only_the_seven_nearest_put_down_to_the_array": 0.99, "with_the_array's_own_slowing": 0.99, "weight_kept_percent": 98, "on_the_dopant_percent": 0.8, "mostly_in_its_shell": "s", "on_the_replaced_atom_when_undoped_percent": 1.5}, "scattering_potential_for_electrons_eV_ang3": 52.0}, "no_result": {"HSE06": "It wasn't run in this cell."}}, "run_times": ["PBEsol relaxation of a doped cell in VASP, 6 runs (64 atoms): 141 to 299 s each on 16 vCPUs (AMD EPYC, Intel Xeon).", "r²SCAN relaxation of a doped cell in VASP, 2 runs (64 atoms): 2,148 to 3,546 s each on 32 vCPUs (AMD EPYC).", "r²SCAN stress of the doped cell in VASP (64 atoms): 1,810 s on 32 vCPUs (Intel Xeon).", "r²SCAN stress of the undoped cell in VASP (64 atoms): 1,330 s on 32 vCPUs (Intel Xeon).", "r²SCAN bands of the doped cell in VASP (64 atoms): 1,632 s on 32 vCPUs (AMD EPYC).", "r²SCAN bands of the undoped cell in VASP (64 atoms): 1,510 s on 32 vCPUs (AMD EPYC).", "TASK bands of the doped cell in VASP (64 atoms): 1,841 s on 32 vCPUs (Intel Xeon).", "TASK bands of the undoped cell in VASP (64 atoms): 1,824 s on 32 vCPUs (AMD EPYC).", "LAK bands of the doped cell in VASP (64 atoms): 1,889 s on 32 vCPUs (AMD EPYC).", "LAK bands of the undoped cell in VASP (64 atoms): 1,445 s on 32 vCPUs (Intel Xeon)."]}